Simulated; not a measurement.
{"material": "amorphous Si₀.₆La₀.₄O₁.₈ on 4H-SiC", "family": "amorphous insulators on GaN and silicon carbide", "design": {"channel": "4H-SiC", "host": "Si", "guest": "La", "share": 0.4, "nitrogen": 0}, "what": "one periodic stack of amorphous Si₀.₆La₀.₄O₁.₈ and 4H-SiC(0001), with two interfaces", "formula": "La14C120H24O75Si141", "method": "Quenched from the melt with the learned potential PET-MAD, and partly relaxed in r²SCAN with the channel's inner planes held. The barriers use this stack's line-up, HSE06 edges for the channel, and dielectric-dependent PBE0 edges for the vibrating glass. The channel is two mirrored halves, whose backs are capped with hydrogen and face each other across a gap.", "check_against_measurements": {"summary": "Barriers for holes were compared with 18 photoemission values from three groups, mostly of simple oxides on GaN. A change of insulator within one group's values was 0.63 eV off, against 1.03 eV for predicting no change, but among the metal oxides alone it was hardly better than predicting no change. Barriers for electrons failed the same check (1.6 eV off, no better than no change), and oxynitrides, the interface's own dipole and the other properties are unchecked.", "properties": {"barrier for holes": {"bar": "missed, with an error in a change of 0.63 eV, where 0.5 was allowed and predicting no change gives 1.03", "least_change_taken_as_resolved": "0.65 eV"}}, "failed": {"barrier for electrons": "an error in a change of 1.63 eV, against a bar of 0.50 and 1.60 for predicting no change"}}, "known_limit": "Against 12 measured cases on GaN and SiC, ten of this method's conduction edges were within about 0.8 eV, as often high as low. MgO's was about 3 eV too low, and that of an oxide of Al and Ti 1.5 eV too high. So a change in the barrier for electrons between insulators was no better than predicting none.", "caveats": ["By our own rule, a cell is partly crystallised if its cations' strongest Bragg peak is over half a perfect crystal's. Glassy ones have 0.15 to 0.4 of it, and some lie between.", "The hybrid's gaps of these glasses can miss those of real films by about 2 eV either way. Silica's is 9.9 eV against a measured 8.9 (Afanas'ev and Stesmans, 2000), and MgO's barriers on GaN are 2.3 eV for holes and 0.1 for electrons, against a measured 1.2 and 2.8 (Supardan and colleagues, 2019)."], "against_photoemission": "This very pair wasn't compared. In the check's SiO₂ on 4H-SiC, the insulator's conduction edge over the channel's valence edge is 0.13 eV above one group's measured value, and the barrier for holes is 0.88 eV above one group's measured value. This design may miss by another amount.", "quench_ps": 13.8, "partly_crystallised": false, "strongest_bragg_peak_of_the_cations": 0.193, "barriers_ev": {"electrons": 2.305, "holes": 1.912}, "r2scan_gap_at_one_k_point_ev": 2.973, "largest_force_left_ev_angstrom": 0.065, "structure_from_learned_potential": {"lattice_angstrom": [[9.228, 5.328, 0.0], [-9.228, 5.328, 0.0], [0.0, 0.0, 45.616]], "sites_fractional": [["Si", 1.0, 0.5018, 0.6005], ["Si", 0.1665, 0.8318, 0.5999], ["Si", 0.997, 0.9993, 0.5983], ["Si", 0.167, 0.3327, 0.5995], ["Si", 0.3292, 0.6646, 0.6004], ["Si", 0.3257, 0.165, 0.602], ["Si", 0.4989, 0.4988, 0.6019], ["Si", 0.6647, 0.8316, 0.6028], ["Si", 0.5004, 0.0006, 0.5987], ["Si", 0.6658, 0.33, 0.6004], ["Si", 0.8289, 0.6652, 0.6038], ["Si", 0.8328, 0.1641, 0.5986], ["C", 0.1652, 0.666, 0.5858], ["C", 0.3317, 0.0011, 0.5877], ["C", 0.1651, 0.1662, 0.5855], ["C", 0.3327, 0.5003, 0.5872], ["C", 0.4972, 0.8311, 0.5877], ["C", 0.497, 0.3296, 0.5884], ["C", 0.6658, 0.6658, 0.588], ["C", 0.8298, 0.997, 0.5862], ["C", 0.6668, 0.1659, 0.5852], ["C", 0.8315, 0.5001, 0.5884], ["C", 0.9975, 0.8302, 0.5881], ["C", 0.9996, 0.3342, 0.5874], ["Si", 0.1665, 0.6665, 0.545], ["Si", 0.3329, 0.0006, 0.5456], ["Si", 0.1669, 0.1669, 0.5448], ["Si", 0.3335, 0.5004, 0.5456], ["Si", 0.4997, 0.8325, 0.5457], ["Si", 0.4992, 0.3325, 0.5461], ["Si", 0.6669, 0.6666, 0.5464], ["Si", 0.8322, 0.999, 0.5452], ["Si", 0.6667, 0.1666, 0.5446], ["Si", 0.8328, 0.5005, 0.5461], ["Si", 0.9988, 0.8319, 0.5459], ["Si", 0.0, 0.3337, 0.5454], ["C", 0.1667, 0.5, 0.5319], ["C", 0.3333, 0.8333, 0.5319], ["C", 0.1667, 1.0, 0.5319], ["C", 0.3333, 0.3333, 0.5319], ["C", 0.5, 0.6667, 0.5319], ["C", 0.5, 0.1667, 0.5319], ["C", 0.6667, 0.5, 0.5319], ["C", 0.8333, 0.8333, 0.5319], ["C", 0.6667, 1.0, 0.5319], ["C", 0.8333, 0.3333, 0.5319], ["C", 0.0, 0.6667, 0.5319], ["C", 0.0, 0.1667, 0.5319], ["Si", 0.1667, 0.5, 0.4904], ["Si", 0.3333, 0.8333, 0.4904], ["Si", 0.1667, 1.0, 0.4904], ["Si", 0.3333, 0.3333, 0.4904], ["Si", 0.5, 0.6667, 0.4904], ["Si", 0.5, 0.1667, 0.4904], ["Si", 0.6667, 0.5, 0.4904], ["Si", 0.8333, 0.8333, 0.4904], ["Si", 0.6667, 1.0, 0.4904], ["Si", 0.8333, 0.3333, 0.4904], ["Si", 0.0, 0.6667, 0.4904], ["Si", 0.0, 0.1667, 0.4904], ["C", 0.1667, 0.6667, 0.4765], ["C", 0.3333, 0.0, 0.4765], ["C", 0.1667, 0.1667, 0.4765], ["C", 0.3333, 0.5, 0.4765], ["C", 0.5, 0.8333, 0.4765], ["C", 0.5, 0.3333, 0.4765], ["C", 0.6667, 0.6667, 0.4765], ["C", 0.8333, 0.0, 0.4765], ["C", 0.6667, 0.1667, 0.4765], ["C", 0.8333, 0.5, 0.4765], ["C", 0.0, 0.8333, 0.4765], ["C", 0.0, 0.3333, 0.4765], ["Si", 0.1667, 0.6667, 0.4352], ["Si", 0.3333, 0.0, 0.4352], ["Si", 0.1667, 0.1667, 0.4352], ["Si", 0.3333, 0.5, 0.4352], ["Si", 0.5, 0.8333, 0.4352], ["Si", 0.5, 0.3333, 0.4352], ["Si", 0.6667, 0.6667, 0.4352], ["Si", 0.8333, 0.0, 0.4352], ["Si", 0.6667, 0.1667, 0.4352], ["Si", 0.8333, 0.5, 0.4352], ["Si", 0.0, 0.8333, 0.4352], ["Si", 0.0, 0.3333, 0.4352], ["C", 1.0, 0.5, 0.4215], ["C", 0.1667, 0.8333, 0.4215], ["C", 0.0, 0.0, 0.4215], ["C", 0.1667, 0.3333, 0.4215], ["C", 0.3333, 0.6667, 0.4215], ["C", 0.3333, 0.1667, 0.4215], ["C", 0.5, 0.5, 0.4215], ["C", 0.6667, 0.8333, 0.4215], ["C", 0.5, 1.0, 0.4215], ["C", 0.6667, 0.3333, 0.4215], ["C", 0.8333, 0.6667, 0.4215], ["C", 0.8333, 0.1667, 0.4215], ["Si", 1.0, 0.5, 0.38], ["Si", 0.1667, 0.8333, 0.38], ["Si", 0.0, 0.0, 0.38], ["Si", 0.1667, 0.3333, 0.38], ["Si", 0.3333, 0.6667, 0.38], ["Si", 0.3333, 0.1667, 0.38], ["Si", 0.5, 0.5, 0.38], ["Si", 0.6667, 0.8333, 0.38], ["Si", 0.5, 1.0, 0.38], ["Si", 0.6667, 0.3333, 0.38], ["Si", 0.8333, 0.6667, 0.38], ["Si", 0.8333, 0.1667, 0.38], ["C", 0.1667, 0.6667, 0.3661], ["C", 0.3333, 0.0, 0.3661], ["C", 0.1667, 0.1667, 0.3661], ["C", 0.3333, 0.5, 0.3661], ["C", 0.5, 0.8333, 0.3661], ["C", 0.5, 0.3333, 0.3661], ["C", 0.6667, 0.6667, 0.3661], ["C", 0.8333, 0.0, 0.3661], ["C", 0.6667, 0.1667, 0.3661], ["C", 0.8333, 0.5, 0.3661], ["C", 0.0, 0.8333, 0.3661], ["C", 0.0, 0.3333, 0.3661], ["H", 0.1667, 0.6667, 0.3427], ["H", 0.3333, 0.0, 0.3427], ["H", 0.1667, 0.1667, 0.3427], ["H", 0.3333, 0.5, 0.3427], ["H", 0.5, 0.8333, 0.3427], ["H", 0.5, 0.3333, 0.3427], ["H", 0.6667, 0.6667, 0.3427], ["H", 0.8333, 0.0, 0.3427], ["H", 0.6667, 0.1667, 0.3427], ["H", 0.8333, 0.5, 0.3427], ["H", 0.0, 0.8333, 0.3427], ["H", 0.0, 0.3333, 0.3427], ["Si", 0.0026, 0.5018, 0.9994], ["Si", 0.1651, 0.8335, 0.0002], ["Si", 0.0026, 0.9951, 0.9988], ["Si", 0.1679, 0.3419, 0.9985], ["Si", 0.337, 0.6705, 0.0016], ["Si", 0.3349, 0.1732, 0.0008], ["Si", 0.5032, 0.5052, 0.0012], ["Si", 0.6674, 0.8333, 0.0013], ["Si", 0.5016, 0.0045, 0.0008], ["Si", 0.671, 0.3337, 0.0007], ["Si", 0.8341, 0.6678, 0.0001], ["Si", 0.8371, 0.1629, 0.0006], ["C", 0.1687, 0.6685, 0.0134], ["C", 0.3332, 0.0029, 0.0132], ["C", 0.1652, 0.1702, 0.0121], ["C", 0.3345, 0.5017, 0.0143], ["C", 0.5021, 0.8382, 0.0144], ["C", 0.5043, 0.3371, 0.0136], ["C", 0.6685, 0.6684, 0.0149], ["C", 0.837, 0.9975, 0.0134], ["C", 0.6707, 0.1671, 0.014], ["C", 0.8359, 0.5008, 0.0132], ["C", 0.0011, 0.8329, 0.0146], ["C", 0.0001, 0.3341, 0.0134], ["Si", 0.1667, 0.6669, 0.0552], ["Si", 0.333, 0.0003, 0.0552], ["Si", 0.1659, 0.1673, 0.0546], ["Si", 0.3332, 0.4998, 0.0555], ["Si", 0.5003, 0.8343, 0.0557], ["Si", 0.501, 0.3343, 0.0554], ["Si", 0.6671, 0.667, 0.0557], ["Si", 0.8343, 0.9992, 0.0552], ["Si", 0.6677, 0.1668, 0.0555], ["Si", 0.8339, 0.5001, 0.055], ["Si", 0.0, 0.8334, 0.0554], ["Si", 0.0, 0.3335, 0.0551], ["C", 0.1667, 0.5, 0.0689], ["C", 0.3333, 0.8333, 0.0689], ["C", 0.1667, 1.0, 0.0689], ["C", 0.3333, 0.3333, 0.0689], ["C", 0.5, 0.6667, 0.0689], ["C", 0.5, 0.1667, 0.0689], ["C", 0.6667, 0.5, 0.0689], ["C", 0.8333, 0.8333, 0.0689], ["C", 0.6667, 1.0, 0.0689], ["C", 0.8333, 0.3333, 0.0689], ["C", 0.0, 0.6667, 0.0689], ["C", 0.0, 0.1667, 0.0689], ["Si", 0.1667, 0.5, 0.1104], ["Si", 0.3333, 0.8333, 0.1104], ["Si", 0.1667, 1.0, 0.1104], ["Si", 0.3333, 0.3333, 0.1104], ["Si", 0.5, 0.6667, 0.1104], ["Si", 0.5, 0.1667, 0.1104], ["Si", 0.6667, 0.5, 0.1104], ["Si", 0.8333, 0.8333, 0.1104], ["Si", 0.6667, 1.0, 0.1104], ["Si", 0.8333, 0.3333, 0.1104], ["Si", 0.0, 0.6667, 0.1104], ["Si", 0.0, 0.1667, 0.1104], ["C", 0.1667, 0.6667, 0.1242], ["C", 0.3333, 0.0, 0.1242], ["C", 0.1667, 0.1667, 0.1242], ["C", 0.3333, 0.5, 0.1242], ["C", 0.5, 0.8333, 0.1242], ["C", 0.5, 0.3333, 0.1242], ["C", 0.6667, 0.6667, 0.1242], ["C", 0.8333, 0.0, 0.1242], ["C", 0.6667, 0.1667, 0.1242], ["C", 0.8333, 0.5, 0.1242], ["C", 0.0, 0.8333, 0.1242], ["C", 0.0, 0.3333, 0.1242], ["Si", 0.1667, 0.6667, 0.1656], ["Si", 0.3333, 0.0, 0.1656], ["Si", 0.1667, 0.1667, 0.1656], ["Si", 0.3333, 0.5, 0.1656], ["Si", 0.5, 0.8333, 0.1656], ["Si", 0.5, 0.3333, 0.1656], ["Si", 0.6667, 0.6667, 0.1656], ["Si", 0.8333, 0.0, 0.1656], ["Si", 0.6667, 0.1667, 0.1656], ["Si", 0.8333, 0.5, 0.1656], ["Si", 0.0, 0.8333, 0.1656], ["Si", 0.0, 0.3333, 0.1656], ["C", 1.0, 0.5, 0.1793], ["C", 0.1667, 0.8333, 0.1793], ["C", 0.0, 0.0, 0.1793], ["C", 0.1667, 0.3333, 0.1793], ["C", 0.3333, 0.6667, 0.1793], ["C", 0.3333, 0.1667, 0.1793], ["C", 0.5, 0.5, 0.1793], ["C", 0.6667, 0.8333, 0.1793], ["C", 0.5, 1.0, 0.1793], ["C", 0.6667, 0.3333, 0.1793], ["C", 0.8333, 0.6667, 0.1793], ["C", 0.8333, 0.1667, 0.1793], ["Si", 1.0, 0.5, 0.2208], ["Si", 0.1667, 0.8333, 0.2208], ["Si", 0.0, 0.0, 0.2208], ["Si", 0.1667, 0.3333, 0.2208], ["Si", 0.3333, 0.6667, 0.2208], ["Si", 0.3333, 0.1667, 0.2208], ["Si", 0.5, 0.5, 0.2208], ["Si", 0.6667, 0.8333, 0.2208], ["Si", 0.5, 1.0, 0.2208], ["Si", 0.6667, 0.3333, 0.2208], ["Si", 0.8333, 0.6667, 0.2208], ["Si", 0.8333, 0.1667, 0.2208], ["C", 0.1667, 0.6667, 0.2346], ["C", 0.3333, 0.0, 0.2346], ["C", 0.1667, 0.1667, 0.2346], ["C", 0.3333, 0.5, 0.2346], ["C", 0.5, 0.8333, 0.2346], ["C", 0.5, 0.3333, 0.2346], ["C", 0.6667, 0.6667, 0.2346], ["C", 0.8333, 0.0, 0.2346], ["C", 0.6667, 0.1667, 0.2346], ["C", 0.8333, 0.5, 0.2346], ["C", 0.0, 0.8333, 0.2346], ["C", 0.0, 0.3333, 0.2346], ["H", 0.1667, 0.6667, 0.2581], ["H", 0.3333, 0.0, 0.2581], ["H", 0.1667, 0.1667, 0.2581], ["H", 0.3333, 0.5, 0.2581], ["H", 0.5, 0.8333, 0.2581], ["H", 0.5, 0.3333, 0.2581], ["H", 0.6667, 0.6667, 0.2581], ["H", 0.8333, 0.0, 0.2581], ["H", 0.6667, 0.1667, 0.2581], ["H", 0.8333, 0.5, 0.2581], ["H", 0.0, 0.8333, 0.2581], ["H", 0.0, 0.3333, 0.2581], ["O", 0.8277, 0.0384, 0.7243], ["Si", 0.3386, 0.2052, 0.7174], ["Si", 0.3345, 0.1845, 0.9306], ["Si", 0.8591, 0.0549, 0.8716], ["La", 0.3787, 0.976, 0.6819], ["La", 0.6695, 0.2457, 0.87], ["O", 0.0104, 0.9757, 0.9627], ["La", 0.718, 0.3217, 0.7157], ["O", 0.1533, 0.8325, 0.9643], ["O", 0.0114, 0.2107, 0.8602], ["O", 0.3585, 0.6085, 0.7298], ["Si", 0.1602, 0.6666, 0.6509], ["Si", 0.59, 0.1696, 0.9444], ["O", 0.9743, 0.3167, 0.9217], ["O", 0.341, 0.8635, 0.7317], ["O", 0.8173, 0.1598, 0.6349], ["O", 0.1376, 0.8722, 0.8451], ["O", 0.488, 0.1923, 0.921], ["O", 0.3452, 0.1734, 0.8066], ["O", 0.1677, 0.3717, 0.9628], ["Si", 0.7401, 0.9763, 0.7538], ["O", 0.5059, 0.5308, 0.9652], ["O", 0.223, 0.0325, 0.7112], ["O", 0.7097, 0.4854, 0.7523], ["O", 0.8441, 0.6321, 0.8455], ["O", 0.1681, 0.3155, 0.6354], ["O", 0.6713, 0.659, 0.688], ["O", 0.1897, 0.5584, 0.9146], ["O", 0.3082, 0.3145, 0.8491], ["O", 0.2867, 0.1511, 0.6383], ["La", 0.3334, 0.9231, 0.8148], ["O", 0.4787, 0.2278, 0.6987], ["O", 0.9436, 0.6677, 0.7797], ["La", 0.0143, 0.6208, 0.8764], ["O", 0.8338, 0.6693, 0.9651], ["O", 0.8304, 0.6676, 0.6397], ["La", 0.723, 0.6079, 0.9198], ["O", 0.9217, 0.3941, 0.8528], ["O", 0.4907, 0.4922, 0.6367], ["O", 0.3574, 0.6745, 0.9657], ["O", 0.696, 0.149, 0.9218], ["O", 0.6455, 0.8163, 0.9654], ["O", 0.5702, 0.8402, 0.7491], ["Si", 0.8132, 0.6503, 0.6764], ["O", 0.5164, 0.6672, 0.9181], ["Si", 0.6711, 0.566, 0.8417], ["Si", 0.2731, 0.5792, 0.8109], ["O", 0.5957, 0.5763, 0.8713], ["O", 0.8761, 0.0499, 0.9083], ["Si", 0.1416, 0.1622, 0.6502], ["O", 0.1794, 0.8187, 0.6361], ["O", 0.2478, 0.6977, 0.7939], ["O", 0.6673, 0.8378, 0.6377], ["O", 0.3124, 0.3433, 0.7147], ["O", 0.4952, 0.8213, 0.6927], ["O", 0.7938, 0.8883, 0.7745], ["La", 0.1539, 0.0676, 0.873], ["O", 0.8174, 0.5096, 0.6871], ["O", 0.8692, 0.1881, 0.8126], ["Si", 0.1, 0.4498, 0.9407], ["O", 0.3424, 0.196, 0.9655], ["O", 0.168, 0.9559, 0.7777], ["Si", 0.9858, 0.3087, 0.8349], ["O", 0.9542, 0.4722, 0.7457], ["Si", 0.854, 0.5011, 0.7692], ["La", 0.4329, 0.5698, 0.6769], ["Si", 0.4155, 0.2647, 0.8364], ["La", 0.8274, 0.9501, 0.6789], ["Si", 0.733, 0.1921, 0.7971], ["O", 0.9439, 0.7973, 0.6915], ["O", 0.7164, 0.1105, 0.7659], ["La", 0.0883, 0.7869, 0.7309], ["O", 0.0176, 0.5044, 0.9636], ["O", 0.0047, 0.0181, 0.634], ["La", 0.3484, 0.508, 0.8828], ["O", 0.6653, 0.133, 0.6818], ["O", 0.1435, 0.1965, 0.7731], ["O", 0.7893, 0.3646, 0.7923], ["O", 0.3277, 0.6404, 0.8436], ["O", 0.7172, 0.0611, 0.8655], ["O", 0.6677, 0.3164, 0.9644], ["O", 0.0779, 0.1462, 0.6818], ["Si", 0.4993, 0.6752, 0.9521], ["O", 0.3032, 0.285, 0.9102], ["O", 0.8979, 0.9392, 0.858], ["Si", 0.0689, 0.8861, 0.9422], ["Si", 0.8506, 0.1569, 0.9298], ["O", 0.3817, 0.2064, 0.7524], ["La", 0.1643, 0.3931, 0.75], ["Si", 0.2502, 0.1329, 0.776], ["O", 0.5211, 0.0248, 0.6348], ["Si", 0.6761, 0.163, 0.6477], ["O", 0.4071, 0.139, 0.8583], ["O", 0.6732, 0.3066, 0.6362], ["O", 0.5881, 0.1155, 0.8161], ["O", 0.0211, 0.5252, 0.6366], ["O", 0.6625, 0.6492, 0.8127], ["O", 0.3047, 0.6596, 0.6372], ["La", 0.5844, 0.6192, 0.7655], ["O", 0.1198, 0.4195, 0.8144], ["O", 0.7946, 0.4687, 0.8972], ["O", 0.8409, 0.1405, 0.965], ["O", 0.5862, 0.3884, 0.8337], ["La", 0.9302, 0.8376, 0.811], ["O", 0.1762, 0.6981, 0.6849], ["O", 0.206, 0.0184, 0.9229], ["Si", 0.4333, 0.7835, 0.7259], ["O", 0.9801, 0.7857, 0.9145], ["O", 0.3595, 0.527, 0.7884], ["O", 0.5077, 0.026, 0.9647]]}, "structure_after_r2scan": {"lattice_angstrom": [[9.228, 5.328, 0.0], [-9.228, 5.328, 0.0], [0.0, 0.0, 45.616]], "sites_fractional": [["Si", 0.9993, 0.501, 0.6004], ["Si", 0.1664, 0.8314, 0.5999], ["Si", 0.9969, 0.9992, 0.5983], ["Si", 0.1666, 0.3321, 0.5996], ["Si", 0.3289, 0.6641, 0.6002], ["Si", 0.3254, 0.1644, 0.6018], ["Si", 0.4988, 0.4986, 0.6019], ["Si", 0.6644, 0.8312, 0.6027], ["Si", 0.4999, 0.0002, 0.5987], ["Si", 0.6655, 0.3299, 0.6004], ["Si", 0.829, 0.6652, 0.6036], ["Si", 0.8325, 0.1637, 0.5985], ["C", 0.1648, 0.6655, 0.5857], ["C", 0.3315, 0.0006, 0.5876], ["C", 0.1648, 0.1658, 0.5853], ["C", 0.3323, 0.4999, 0.5871], ["C", 0.4969, 0.8309, 0.5876], ["C", 0.4969, 0.3294, 0.5884], ["C", 0.6656, 0.6655, 0.5879], ["C", 0.8299, 0.9968, 0.5862], ["C", 0.6665, 0.1656, 0.5852], ["C", 0.8312, 0.4998, 0.5882], ["C", 0.9978, 0.8304, 0.588], ["C", 0.9994, 0.3338, 0.5873], ["Si", 0.1664, 0.6664, 0.5451], ["Si", 0.3329, 0.0005, 0.5457], ["Si", 0.1669, 0.1668, 0.5449], ["Si", 0.3334, 0.5003, 0.5457], ["Si", 0.4996, 0.8324, 0.5459], ["Si", 0.4992, 0.3324, 0.5463], ["Si", 0.6668, 0.6666, 0.5465], ["Si", 0.8321, 0.9989, 0.5453], ["Si", 0.6666, 0.1665, 0.5447], ["Si", 0.8327, 0.5004, 0.5462], ["Si", 0.999, 0.832, 0.546], ["Si", 0.0001, 0.3337, 0.5455], ["C", 0.1667, 0.5, 0.5319], ["C", 0.3333, 0.8333, 0.5319], ["C", 0.1667, 1.0, 0.5319], ["C", 0.3333, 0.3333, 0.5319], ["C", 0.5, 0.6667, 0.5319], ["C", 0.5, 0.1667, 0.5319], ["C", 0.6667, 0.5, 0.5319], ["C", 0.8333, 0.8333, 0.5319], ["C", 0.6667, 1.0, 0.5319], ["C", 0.8333, 0.3333, 0.5319], ["C", 0.0, 0.6667, 0.5319], ["C", 0.0, 0.1667, 0.5319], ["Si", 0.1667, 0.5, 0.4904], ["Si", 0.3333, 0.8333, 0.4904], ["Si", 0.1667, 1.0, 0.4904], ["Si", 0.3333, 0.3333, 0.4904], ["Si", 0.5, 0.6667, 0.4904], ["Si", 0.5, 0.1667, 0.4904], ["Si", 0.6667, 0.5, 0.4904], ["Si", 0.8333, 0.8333, 0.4904], ["Si", 0.6667, 1.0, 0.4904], ["Si", 0.8333, 0.3333, 0.4904], ["Si", 0.0, 0.6667, 0.4904], ["Si", 0.0, 0.1667, 0.4904], ["C", 0.1667, 0.6667, 0.4765], ["C", 0.3333, 0.0, 0.4765], ["C", 0.1667, 0.1667, 0.4765], ["C", 0.3333, 0.5, 0.4765], ["C", 0.5, 0.8333, 0.4765], ["C", 0.5, 0.3333, 0.4765], ["C", 0.6667, 0.6667, 0.4765], ["C", 0.8333, 0.0, 0.4765], ["C", 0.6667, 0.1667, 0.4765], ["C", 0.8333, 0.5, 0.4765], ["C", 0.0, 0.8333, 0.4765], ["C", 0.0, 0.3333, 0.4765], ["Si", 0.1667, 0.6667, 0.4352], ["Si", 0.3333, 0.0, 0.4352], ["Si", 0.1667, 0.1667, 0.4352], ["Si", 0.3333, 0.5, 0.4352], ["Si", 0.5, 0.8333, 0.4352], ["Si", 0.5, 0.3333, 0.4352], ["Si", 0.6667, 0.6667, 0.4352], ["Si", 0.8333, 0.0, 0.4352], ["Si", 0.6667, 0.1667, 0.4352], ["Si", 0.8333, 0.5, 0.4352], ["Si", 0.0, 0.8333, 0.4352], ["Si", 0.0, 0.3333, 0.4352], ["C", 1.0, 0.5, 0.4215], ["C", 0.1667, 0.8333, 0.4215], ["C", 0.0, 0.0, 0.4215], ["C", 0.1667, 0.3333, 0.4215], ["C", 0.3333, 0.6667, 0.4215], ["C", 0.3333, 0.1667, 0.4215], ["C", 0.5, 0.5, 0.4215], ["C", 0.6667, 0.8333, 0.4215], ["C", 0.5, 1.0, 0.4215], ["C", 0.6667, 0.3333, 0.4215], ["C", 0.8333, 0.6667, 0.4215], ["C", 0.8333, 0.1667, 0.4215], ["Si", 1.0, 0.5, 0.38], ["Si", 0.1667, 0.8333, 0.38], ["Si", 0.0, 0.0, 0.38], ["Si", 0.1667, 0.3333, 0.38], ["Si", 0.3333, 0.6667, 0.38], ["Si", 0.3333, 0.1667, 0.38], ["Si", 0.5, 0.5, 0.38], ["Si", 0.6667, 0.8333, 0.38], ["Si", 0.5, 1.0, 0.38], ["Si", 0.6667, 0.3333, 0.38], ["Si", 0.8333, 0.6667, 0.38], ["Si", 0.8333, 0.1667, 0.38], ["C", 0.1667, 0.6667, 0.3661], ["C", 0.3333, 0.0, 0.3661], ["C", 0.1667, 0.1667, 0.3661], ["C", 0.3333, 0.5, 0.3661], ["C", 0.5, 0.8333, 0.3661], ["C", 0.5, 0.3333, 0.3661], ["C", 0.6667, 0.6667, 0.3661], ["C", 0.8333, 0.0, 0.3661], ["C", 0.6667, 0.1667, 0.3661], ["C", 0.8333, 0.5, 0.3661], ["C", 0.0, 0.8333, 0.3661], ["C", 0.0, 0.3333, 0.3661], ["H", 0.1667, 0.6667, 0.3427], ["H", 0.3333, 0.0, 0.3427], ["H", 0.1667, 0.1667, 0.3427], ["H", 0.3333, 0.5, 0.3427], ["H", 0.5, 0.8333, 0.3427], ["H", 0.5, 0.3333, 0.3427], ["H", 0.6667, 0.6667, 0.3427], ["H", 0.8333, 0.0, 0.3427], ["H", 0.6667, 0.1667, 0.3427], ["H", 0.8333, 0.5, 0.3427], ["H", 0.0, 0.8333, 0.3427], ["H", 0.0, 0.3333, 0.3427], ["Si", 0.0023, 0.501, 0.9993], ["Si", 0.1649, 0.8333, 0.0001], ["Si", 0.0022, 0.9949, 0.999], ["Si", 0.1676, 0.3408, 0.9987], ["Si", 0.3367, 0.67, 0.0014], ["Si", 0.3348, 0.1728, 0.0008], ["Si", 0.5031, 0.5048, 0.0011], ["Si", 0.6669, 0.8329, 0.0013], ["Si", 0.5013, 0.004, 0.0008], ["Si", 0.6707, 0.333, 0.0006], ["Si", 0.834, 0.6675, 0.9999], ["Si", 0.8367, 0.1625, 0.0006], ["C", 0.1685, 0.6682, 0.0132], ["C", 0.333, 0.0026, 0.0133], ["C", 0.1653, 0.1697, 0.0122], ["C", 0.3343, 0.5012, 0.0143], ["C", 0.5016, 0.8379, 0.0144], ["C", 0.5042, 0.3369, 0.0136], ["C", 0.6684, 0.6681, 0.0149], ["C", 0.8365, 0.9971, 0.0135], ["C", 0.6706, 0.1667, 0.0141], ["C", 0.8357, 0.5003, 0.0131], ["C", 0.001, 0.8326, 0.0147], ["C", 0.9998, 0.3335, 0.0135], ["Si", 0.1667, 0.6669, 0.055], ["Si", 0.3328, 0.0002, 0.055], ["Si", 0.1657, 0.1672, 0.0545], ["Si", 0.3331, 0.4997, 0.0554], ["Si", 0.5002, 0.8343, 0.0555], ["Si", 0.5011, 0.3345, 0.0552], ["Si", 0.6672, 0.6669, 0.0556], ["Si", 0.8341, 0.9989, 0.0551], ["Si", 0.6677, 0.1667, 0.0554], ["Si", 0.8339, 0.4999, 0.0548], ["Si", 0.9999, 0.8332, 0.0553], ["Si", 0.9999, 0.3333, 0.0549], ["C", 0.1667, 0.5, 0.0689], ["C", 0.3333, 0.8333, 0.0689], ["C", 0.1667, 1.0, 0.0689], ["C", 0.3333, 0.3333, 0.0689], ["C", 0.5, 0.6667, 0.0689], ["C", 0.5, 0.1667, 0.0689], ["C", 0.6667, 0.5, 0.0689], ["C", 0.8333, 0.8333, 0.0689], ["C", 0.6667, 1.0, 0.0689], ["C", 0.8333, 0.3333, 0.0689], ["C", 0.0, 0.6667, 0.0689], ["C", 0.0, 0.1667, 0.0689], ["Si", 0.1667, 0.5, 0.1104], ["Si", 0.3333, 0.8333, 0.1104], ["Si", 0.1667, 1.0, 0.1104], ["Si", 0.3333, 0.3333, 0.1104], ["Si", 0.5, 0.6667, 0.1104], ["Si", 0.5, 0.1667, 0.1104], ["Si", 0.6667, 0.5, 0.1104], ["Si", 0.8333, 0.8333, 0.1104], ["Si", 0.6667, 1.0, 0.1104], ["Si", 0.8333, 0.3333, 0.1104], ["Si", 0.0, 0.6667, 0.1104], ["Si", 0.0, 0.1667, 0.1104], ["C", 0.1667, 0.6667, 0.1242], ["C", 0.3333, 0.0, 0.1242], ["C", 0.1667, 0.1667, 0.1242], ["C", 0.3333, 0.5, 0.1242], ["C", 0.5, 0.8333, 0.1242], ["C", 0.5, 0.3333, 0.1242], ["C", 0.6667, 0.6667, 0.1242], ["C", 0.8333, 0.0, 0.1242], ["C", 0.6667, 0.1667, 0.1242], ["C", 0.8333, 0.5, 0.1242], ["C", 0.0, 0.8333, 0.1242], ["C", 0.0, 0.3333, 0.1242], ["Si", 0.1667, 0.6667, 0.1656], ["Si", 0.3333, 0.0, 0.1656], ["Si", 0.1667, 0.1667, 0.1656], ["Si", 0.3333, 0.5, 0.1656], ["Si", 0.5, 0.8333, 0.1656], ["Si", 0.5, 0.3333, 0.1656], ["Si", 0.6667, 0.6667, 0.1656], ["Si", 0.8333, 0.0, 0.1656], ["Si", 0.6667, 0.1667, 0.1656], ["Si", 0.8333, 0.5, 0.1656], ["Si", 0.0, 0.8333, 0.1656], ["Si", 0.0, 0.3333, 0.1656], ["C", 1.0, 0.5, 0.1793], ["C", 0.1667, 0.8333, 0.1793], ["C", 0.0, 0.0, 0.1793], ["C", 0.1667, 0.3333, 0.1793], ["C", 0.3333, 0.6667, 0.1793], ["C", 0.3333, 0.1667, 0.1793], ["C", 0.5, 0.5, 0.1793], ["C", 0.6667, 0.8333, 0.1793], ["C", 0.5, 1.0, 0.1793], ["C", 0.6667, 0.3333, 0.1793], ["C", 0.8333, 0.6667, 0.1793], ["C", 0.8333, 0.1667, 0.1793], ["Si", 1.0, 0.5, 0.2208], ["Si", 0.1667, 0.8333, 0.2208], ["Si", 0.0, 0.0, 0.2208], ["Si", 0.1667, 0.3333, 0.2208], ["Si", 0.3333, 0.6667, 0.2208], ["Si", 0.3333, 0.1667, 0.2208], ["Si", 0.5, 0.5, 0.2208], ["Si", 0.6667, 0.8333, 0.2208], ["Si", 0.5, 1.0, 0.2208], ["Si", 0.6667, 0.3333, 0.2208], ["Si", 0.8333, 0.6667, 0.2208], ["Si", 0.8333, 0.1667, 0.2208], ["C", 0.1667, 0.6667, 0.2346], ["C", 0.3333, 0.0, 0.2346], ["C", 0.1667, 0.1667, 0.2346], ["C", 0.3333, 0.5, 0.2346], ["C", 0.5, 0.8333, 0.2346], ["C", 0.5, 0.3333, 0.2346], ["C", 0.6667, 0.6667, 0.2346], ["C", 0.8333, 0.0, 0.2346], ["C", 0.6667, 0.1667, 0.2346], ["C", 0.8333, 0.5, 0.2346], ["C", 0.0, 0.8333, 0.2346], ["C", 0.0, 0.3333, 0.2346], ["H", 0.1667, 0.6667, 0.2581], ["H", 0.3333, 0.0, 0.2581], ["H", 0.1667, 0.1667, 0.2581], ["H", 0.3333, 0.5, 0.2581], ["H", 0.5, 0.8333, 0.2581], ["H", 0.5, 0.3333, 0.2581], ["H", 0.6667, 0.6667, 0.2581], ["H", 0.8333, 0.0, 0.2581], ["H", 0.6667, 0.1667, 0.2581], ["H", 0.8333, 0.5, 0.2581], ["H", 0.0, 0.8333, 0.2581], ["H", 0.0, 0.3333, 0.2581], ["O", 0.8271, 0.0324, 0.7247], ["Si", 0.3368, 0.2011, 0.7177], ["Si", 0.3357, 0.187, 0.9308], ["Si", 0.8586, 0.0511, 0.872], ["La", 0.3784, 0.9731, 0.6822], ["La", 0.6687, 0.2431, 0.8705], ["O", 0.0098, 0.9759, 0.963], ["La", 0.7171, 0.3227, 0.7155], ["O", 0.1532, 0.8327, 0.9643], ["O", 0.011, 0.2067, 0.8607], ["O", 0.3599, 0.6064, 0.7297], ["Si", 0.1593, 0.6648, 0.6508], ["Si", 0.5897, 0.1683, 0.9446], ["O", 0.9741, 0.3122, 0.9217], ["O", 0.3382, 0.8587, 0.7318], ["O", 0.8165, 0.1593, 0.6348], ["O", 0.1378, 0.8694, 0.846], ["O", 0.4875, 0.1911, 0.9213], ["O", 0.3455, 0.1704, 0.807], ["O", 0.1669, 0.3693, 0.9629], ["Si", 0.7395, 0.9738, 0.7543], ["O", 0.5058, 0.5306, 0.9651], ["O", 0.2223, 0.029, 0.7109], ["O", 0.7041, 0.4801, 0.7527], ["O", 0.8447, 0.6277, 0.8455], ["O", 0.1675, 0.3144, 0.6354], ["O", 0.6718, 0.6603, 0.6872], ["O", 0.1888, 0.5543, 0.9147], ["O", 0.3079, 0.3116, 0.8495], ["O", 0.286, 0.1493, 0.6381], ["La", 0.3343, 0.9189, 0.8157], ["O", 0.4768, 0.2252, 0.6987], ["O", 0.9382, 0.6662, 0.779], ["La", 0.0154, 0.6193, 0.8768], ["O", 0.8349, 0.6701, 0.9651], ["O", 0.8311, 0.6683, 0.6393], ["La", 0.7242, 0.6098, 0.9198], ["O", 0.9227, 0.3916, 0.8535], ["O", 0.4899, 0.4915, 0.6367], ["O", 0.3574, 0.674, 0.9655], ["O", 0.6957, 0.1476, 0.922], ["O", 0.6447, 0.8158, 0.9654], ["O", 0.5687, 0.8398, 0.7496], ["Si", 0.8135, 0.651, 0.6759], ["O", 0.5168, 0.6678, 0.918], ["Si", 0.672, 0.5625, 0.842], ["Si", 0.2692, 0.5771, 0.8112], ["O", 0.5966, 0.5739, 0.8715], ["O", 0.8743, 0.0453, 0.9088], ["Si", 0.1419, 0.1615, 0.6502], ["O", 0.1798, 0.8173, 0.636], ["O", 0.2411, 0.6931, 0.794], ["O", 0.6658, 0.8373, 0.6376], ["O", 0.3108, 0.3393, 0.7154], ["O", 0.4954, 0.8204, 0.693], ["O", 0.7913, 0.8848, 0.775], ["La", 0.1541, 0.0646, 0.8732], ["O", 0.8161, 0.5095, 0.6864], ["O", 0.8693, 0.1865, 0.813], ["Si", 0.0986, 0.4458, 0.9408], ["O", 0.3432, 0.1976, 0.9657], ["O", 0.1668, 0.9519, 0.7784], ["Si", 0.9855, 0.3054, 0.8355], ["O", 0.9508, 0.4724, 0.7452], ["Si", 0.8505, 0.4986, 0.7691], ["La", 0.4337, 0.5714, 0.6766], ["Si", 0.4153, 0.2616, 0.8368], ["La", 0.8264, 0.9504, 0.6789], ["Si", 0.7339, 0.1913, 0.7973], ["O", 0.9435, 0.7966, 0.6913], ["O", 0.7192, 0.1101, 0.7661], ["La", 0.0852, 0.783, 0.7314], ["O", 0.0165, 0.5014, 0.9635], ["O", 0.0044, 0.0186, 0.6339], ["La", 0.3505, 0.5092, 0.8823], ["O", 0.6654, 0.1326, 0.6817], ["O", 0.1442, 0.1928, 0.7736], ["O", 0.7911, 0.3638, 0.7924], ["O", 0.3228, 0.6407, 0.8439], ["O", 0.7176, 0.0585, 0.8659], ["O", 0.6683, 0.3148, 0.9644], ["O", 0.0789, 0.1462, 0.6818], ["Si", 0.4992, 0.6748, 0.952], ["O", 0.3078, 0.2902, 0.9106], ["O", 0.8983, 0.9361, 0.8585], ["Si", 0.0693, 0.8878, 0.9424], ["Si", 0.8493, 0.1534, 0.93], ["O", 0.3804, 0.1996, 0.7525], ["La", 0.1651, 0.3896, 0.7507], ["Si", 0.2505, 0.1286, 0.7765], ["O", 0.5207, 0.0248, 0.6348], ["Si", 0.6756, 0.1628, 0.6477], ["O", 0.4073, 0.1363, 0.8587], ["O", 0.6733, 0.3062, 0.6361], ["O", 0.5887, 0.1146, 0.8162], ["O", 0.0203, 0.5237, 0.6364], ["O", 0.6627, 0.6471, 0.8133], ["O", 0.3035, 0.6573, 0.637], ["La", 0.5849, 0.6191, 0.7661], ["O", 0.1201, 0.4154, 0.8151], ["O", 0.7937, 0.4685, 0.8975], ["O", 0.8403, 0.1389, 0.9652], ["O", 0.5862, 0.3853, 0.8341], ["La", 0.9293, 0.834, 0.8113], ["O", 0.1753, 0.6942, 0.6848], ["O", 0.2053, 0.0215, 0.9233], ["Si", 0.4326, 0.7811, 0.7262], ["O", 0.9814, 0.7885, 0.9147], ["O", 0.3594, 0.5286, 0.7891], ["O", 0.507, 0.0248, 0.9647]]}, "definitions": "The barrier for holes is the channel's valence edge less the insulator's, and that for electrons is the insulator's conduction edge less the channel's. By our own rule, the glass's valence edge passes over one filled level for every 20 anions, which in oxides usually puts it 0.2 to 0.7 eV under the highest, and with nitrogen can put it further. Its conduction edge passes over up to as many empty levels that are spread over fewer than ten atoms.", "run_times": ["r²SCAN and HSE06 on the channel's crystal (8 atoms): 8 s on 16 vCPUs (Intel Xeon).", "melt, quench and vibrations of the glass with PET-MAD, 6 runs (112 atoms): 1,949 to 2,708 s each on 4 vCPUs (AMD EPYC).", "r²SCAN relaxation of the glass in the DFT code, 6 runs (112 atoms): 209 to 543 s each on 16 vCPUs (AMD EPYC).", "levels of the glass in the DFT code, once with HSE06 and twice with dielectric-dependent PBE0, 6 runs (112 atoms): 307 to 638 s each on 16 vCPUs (AMD EPYC).", "melt and quench of the insulator on the channel with PET-MAD, 10 runs (278 atoms): 649 to 1,363 s each on 16 vCPUs (AMD EPYC, Intel Xeon).", "r²SCAN relaxation of the stack in the DFT code, 10 runs (374 atoms): 213 to 959 s each on 16 vCPUs (AMD EPYC, Intel Xeon)."]}